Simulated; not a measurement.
{"formula": "Cs2AmBr6", "space_group": "P-3m1", "property": "electric field gradients and quadrupole couplings", "method": {"name": "r²SCAN+rVV10", "program": "dft", "known_error": "In our tests on 74 crystals, none a known magnet or with a U, 83 quadrupole couplings lay typically 10% from the measured ones, but small ones can be far off, and in four salts with nearly degenerate d orbitals Fe's Mössbauer splittings were mostly 1.6 to 3 times too large."}, "notes": ["The gradients are for atoms at rest. Vzz is the tensor's principal value of largest size. A coupling is the size of eQVzz/h, for the isotope's tabulated quadrupole moment Q (Stone, IAEA, INDC(NDS)-0833, 2021).", "Spin–orbit coupling is left out, which can move the gradients at and beside Am. In our tests it moved some heavy elements' by next to nothing, and Bi's in Bi₂Se₃ by over half.", "The remaining notes are on the crystal's structure and ground state.", "Nearly all the compounds of Am from which the hull is built are copies of like elements' compounds, so a missing competing phase is likelier than usual.", "A partly filled 5f shell has several states in r²SCAN, and a calculation can end in one that is up to 0.1 eV per atom above the lowest, with another gap and another ranking of the magnetic orders. In our tests against measurement, r²SCAN bound trivalent americium too weakly, by about 0.8 eV for each Am atom, and tetravalent by 0.4. So it can make americium divalent where it really isn't.", "r²SCAN puts the filled 5f levels of americium too high and the empty ones too low, so the real gap may be much wider than r²SCAN's, as it was by 1.5 to 2 eV in our tests of three dioxides.", "r²SCAN+rVV10 can choose the wrong magnetic order, or give one to a crystal that really has none."], "caution": "The crystal's structure or ground state is in some doubt; see the notes after the results.", "structure": {"cell": {"a": 7.716, "c": 6.305}, "sites": [["Cs", "2d", "1/3", "2/3", 0.2534], ["Am", "1a", 0, 0, 0], ["Br", "6i", 0.1711, 0.8289, 0.7552]], "relaxed_in": "r²SCAN+rVV10", "starting_structure": "a guess, made by putting other elements into another crystal's structure, with its cell estimated from like compounds, by learned potentials and a fit to DFT's volumes"}, "values": {"sites": {"Cs": {"Vzz_1e21_V_per_m2": 0.72, "asymmetry": 0.63, "isotope": "133Cs", "quadrupole_coupling_size_MHz": 0.06, "highest_NQR_line_MHz": 0.012}, "Am": {"Vzz_1e21_V_per_m2": null}, "Br": {"Vzz_1e21_V_per_m2": 18.2, "asymmetry": 0.23, "isotope": "79Br", "quadrupole_coupling_size_MHz": 136, "highest_NQR_line_MHz": 68.4}}}, "ground_state": {"method": "r²SCAN+rVV10", "program": "dft", "energy_above_hull_meV_per_atom": 11, "magnetic_order": "ferromagnetic", "kind_of_order_is_decided_in_this_method": false}, "notes_on_the_results": {"notes": ["In 10²¹ V/m², Vzz comes out as −10.1 (asymmetry 0.25) at Am. That isn't given as a value, since the f shell may be partly filled, and this calculation can't be relied on for which of its orbitals are filled.", "By Löwdin's projections, Br's p orbital along the axis of Vzz holds 1.64 electrons, and the two across it 1.81 each on average. These counts move charge from anions to cations, so they compare only between sites with like neighbours, and to about 0.03 electron. In our tests an imbalance of under 0.2 electron followed the gradient poorly.", "The gradients are those of the magnetic state, whose order, uneven filling of the orbitals or slight distortion can give a site a gradient or an asymmetry that the structure's symmetry forbids. Where it makes a site's atoms differ, the largest is given. Vzz runs from +3.6 to +18.2 at Br. An NQR line leaves out the hyperfine field of that order, which would split it.", "The remaining notes are on the crystal's structure and ground state.", "Another structure of this formula, one built by analogy with a form of Cs₂NpBr₆, in space group Fm-3m, lies 8 meV per atom below the crystal.", "The ground state's moments on americium are the spins alone, without the orbital moments that spin–orbit coupling brings. The real moments on americium, and their order, may be quite different, or they may vanish.", "A distortion to a lower symmetry strains the crystal by up to 0.7% and shifts atoms by up to 0.04 Å, which is averaged out in the structure that is given."]}, "run_times": {"this_property": ["r²SCAN+rVV10 single point with electric field gradients (9 atoms, 120 k-points, spin-polarised): 53 s on 16 vCPUs (Intel Xeon).", "r²SCAN+rVV10 single point (9 atoms, 120 k-points, spin-polarised): 65 s on 16 vCPUs (Intel Xeon).", "Together these used 31 vCPU-minutes."]}}